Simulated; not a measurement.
{"formula": "Ta4NbW", "space_group": "P4/mmm", "property": "phonon-limited electrical resistivity", "method": {"name": "Harmonic phonons and their coupling to the electrons by linear response in r²SCAN, without spin–orbit coupling, and then the Boltzmann equation, whose result our own script scales to the converged plasma energy", "program": "dft", "known_error": "In our tests it gave 0.35 to 1.6 times the measured resistivities of 37 compounds, and typically 0.85 times."}, "notes": ["Its metals are perfectly ordered here, and a real alloy of them may not be. The resistivity is the ordered model's. Scattering by disorder is left out, and can far outweigh the phonons', so the disordered alloy's may be many times higher.", "The mesh of phonons stands for a supercell 13 Å wide. The electrons' smearing of 0.4 eV, with which the phonons were calculated, can hide a weak charge-density wave. For the sums over the Fermi surface, the phonons and their coupling were interpolated onto a much denser mesh.", "The resistivity that is given without an axis is the inverse of the conductivity's mean over directions, the mean free path is a mean too, and the plasma energy a root mean square.", "Spin–orbit coupling is left out, which may matter with Ta and W.", "In our tests on 20 superconductors, λ in r²SCAN was typically 1.5 times the value inferred from experiment."], "caution": "Some of these results are doubtful; see the notes after them.", "values": {"resistivity_300K_microohm_cm": 16, "resistivity_by_axis_300K_microohm_cm": {"a": 13, "c": 26}, "resistivity_rise_300K_percent_per_K": 0.35, "resistivity_77K_microohm_cm": 2.8, "resistivity_of_8nm_wire_along_best_of_three_axes_300K_microohm_cm": 19, "current_weighted_mean_free_path_300K_nm": 4.1, "drude_lifetime_300K_fs": 5.9, "electronic_thermal_conductivity_by_wiedemann_franz_300K_W_per_m_K": 46, "plasma_energy_eV": 7.2, "plasma_energy_by_axis_eV": {"a": 7.9, "c": 5.6}, "root_mean_square_fermi_speed_1e6_m_per_s": 0.58, "states_of_both_spins_at_fermi_level_per_eV_per_atom": 1.04, "electron_phonon_coupling_lambda": 0.78, "transport_electron_phonon_coupling": 0.72, "phonon_energy_below_which_half_of_the_transport_coupling_lies_meV": 15, "phonon_energy_below_which_half_of_the_resistivity_at_77K_lies_meV": 14}, "structure": {"cell": {"a": 3.268, "c": 9.896}, "sites": [["Ta", "2g", 0, 0, 0.3411], ["Ta", "2h", 0.5, 0.5, 0.1662], ["Nb", "1a", 0, 0, 0], ["W", "1d", 0.5, 0.5, 0.5]], "relaxed_in": "r²SCAN", "starting_structure": "a calculated one from the Alexandria database"}, "ground_state": {"method": "r²SCAN", "program": "dft", "energy_above_hull_meV_per_atom": 11, "magnetic_order": "none"}, "notes_on_the_results": {"notes": ["In μΩ cm, the resistivity is 1207 times the transport coupling, λ_tr, over the square of the plasma energy in eV, times 0.97 for how fully 300 K excites the phonons, and times 0.98 for the rest: the current favours the states that scatter least, and the bands change within kT of the Fermi level. The rise with temperature and the value at 77 K are by Ziman's formula, which at 77 K lay 10 to 80% above the full Boltzmann equation in our tests.", "The wire is a square one along a, the best of three directions at right angles, whose walls scatter every electron diffusely. Wires in other directions may differ: in our two tests on cubic metals, they gave up to 7% more in NiAl, and about twice as much in ReO₃.", "The mean free path isn't scaled to the converged plasma energy, and its convergence with the mesh for the Fermi surface wasn't checked. With an eighth of the points on the mesh for the Fermi surface, the resistivity comes out within 1%, and the wire's differs by under 1%. The full mesh's density of states is within 3% of the converged one. The phonons' own mesh wasn't refined. At q = (0, 0, 0.5), q = (0.5, 0, 0.5) and q = (0.5, 0.5, 0.5) in the reciprocal axes of the cell that is given, where a distortion would double the primitive cell, the phonons are merely interpolated, so an instability there could be missed."]}, "run_times": {"this_property": ["r²SCAN single point, 2 runs (6 atoms): 6 s (100 k-points) and 14 s (864 k-points) on 4 vCPUs (Intel Xeon).", "r²SCAN relaxation (6 atoms, 384 k-points, 2 steps): 13 s on 4 vCPUs (Intel Xeon).", "r²SCAN DFPT electron–phonon coupling with its ground state, Boltzmann resistivity and Eliashberg equations (6 atoms, 432 k-points, 16-point q-mesh, 8,192-point fine k- and q-mesh): 15 min on 60 vCPUs (Intel Xeon).", "Together these used 15 vCPU-hours."]}}